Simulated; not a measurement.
{"material": "amorphous SiO₂/largely crystalline HfO₂ with an oxide layer of 50% Ga and 50% Y", "family": "dipole layers between amorphous silica and largely crystalline hafnia", "design": {"dopant": "Ga", "codopant": "Y", "share": 50}, "added_cations_1e14_per_cm2": {"Ga": 3.63, "Y": 3.63}, "method": "Learned potentials made this structure. NEP89 quenched the two films, and PET-MAD relaxed them, and then, with every mass set to 25 u, melted the middle of the stack at 5000 K, held it at 3200 K for 4.5 ps, cooled it to 1400 K in 9 ps and then to 100 K, and relaxed it. r²SCAN at 500 eV (PAW, Γ point, dipole correction) then relaxed it for up to 12 steps, towards 0.12 eV/Å. Atoms tagged 0 stayed where the potentials put them, and those tagged 2 moved as one body. The undoped stacks' and crystalline oxides' values were calculated beforehand in the DFT code, with the same PAW files. A threshold shift is the vacuum step of a blank, which is the same stack with a layer of HfO₂, less this stack's.", "check_against_measurements": "This method missed its check: for six elements, differences between mean shifts were 0.32 V off, where 0.25 was allowed and predicting no change gives 0.44. That supports a large change's direction, and not its size. The other quantities are unchecked. No measured shift was compared for Ga. Measured with Y alone, in other stacks: −0.14 V for 0.1 nm of its oxide, and −0.22 V for 0.7 nm (Zheng et al., IEEE Transactions on Electron Devices, 2022).", "limits": "There is no silicon channel, gate metal or fixed charge, and the layer was put at the interface by hand. The potentials have no explicit long-range electrostatics. PET-MAD's energies favour large dipoles more than r²SCAN's do, so it probably exaggerates differences between layers. The slab's free faces can set its gap. The melt's height is fixed by an assumed volume for each oxide, which the added thickness mostly repeats.", "note": "This is one small glass. Its step scatters from glass to glass by 0.6 to 1.2 V, depending on the layer, so only the mean of many is a prediction. A state's shares are as the DFT code divides it among the atoms, and another division would give other shares.", "zero_of_the_shifts": "The blank only adds HfO₂ to HfO₂, which should shift nothing, yet its vacuum step lies 0.26 ± 0.05 V from that of the stack with no layer, for an unknown cause. So the zero of these shifts is unsure by about that much, and those from the blank were mostly more negative than the measured ones. This layer's mean shift is negative from the blank and positive from the stack with no layer, so the calculation doesn't show which way it moves a threshold.", "threshold_shift_of_all_cells_V": {"mean": -0.249, "standard_error": 0.071, "cells": 126, "mean_from_the_stack_with_no_layer": 0.009}, "r2SCAN": {"vacuum_step_hafnia_less_silica_eV": -1.757, "slab_gap_eV": 4.415, "highest_filled_state_shares": {"Si": 0.0, "O": 0.96, "Hf": 0.04, "Y": 0.0, "Ga": 0.0}, "lowest_empty_state_shares": {"Si": 0.0, "O": 0.39, "Hf": 0.59, "Y": 0.01, "Ga": 0.0}, "threshold_shift_V": -0.265, "largest_force_left_eV_per_angstrom": 0.109, "dopants": {"Ga": {"effective_coordination_number": 3.93, "oxygen_bond_angstrom": 1.857, "share_of_its_oxygens_on_Si": 0.93, "share_of_its_oxygens_on_Hf": 0.07}, "Y": {"effective_coordination_number": 5.54, "oxygen_bond_angstrom": 2.305, "share_of_its_oxygens_on_Si": 0.53, "share_of_its_oxygens_on_Hf": 0.58}}, "Si_O_Si_bridges": 35, "oxygens_on_one_Si": 26, "O_O_bonds": 0}, "structure_from_the_learned_potentials": {"cell_angstrom": [10.5, 10.5, 29.0], "elements": "Si O Si O Si O Si Si O O O Si O Si O O O Si O O O O Si O Si O O O O Si O O O O O O Si Si Si Si Si O O O O O Si O O O O O O O O O Si O O O Si Si O O O Si O Si O O Si Si O O Hf Hf O O Hf O Hf O O O O Hf Hf O Hf O Hf O O Hf O O O O O Hf O Hf O O O O Hf O O O O Hf O O Hf O O Hf Hf O O Hf O Hf Hf O Hf O O O Hf O O O Hf O O O O O O Hf Hf O Y O O Ga O O O Ga O O Y O O Ga O Y Y O Ga O", "tags": "01010000111111011111110110011001001011101000011110000010000101001101001012122112212112211222111221112121111122121111221112221212122122122212122211111111111111111111", "positions_angstrom": [[3.743, 9.258, 7.303], [3.172, 2.855, 10.462], [0.996, 9.025, 6.461], [4.89, 0.806, 10.551], [5.669, 6.847, 7.469], [3.729, 0.395, 7.516], [1.188, 6.043, 6.142], [9.689, 3.949, 5.91], [8.148, 7.973, 10.593], [2.153, 8.571, 13.485], [7.048, 5.673, 10.834], [8.75, 1.635, 9.308], [1.394, 7.341, 10.277], [1.023, 5.999, 11.145], [6.398, 7.084, 8.894], [4.236, 6.843, 15.086], [3.361, 3.172, 12.951], [4.097, 5.802, 16.36], [0.271, 4.974, 10.092], [8.794, 3.136, 9.884], [3.772, 9.656, 15.274], [0.893, 2.789, 11.77], [3.985, 4.706, 6.263], [6.06, 4.56, 13.194], [2.362, 3.47, 11.698], [5.349, 4.508, 5.338], [6.988, 3.467, 7.171], [5.843, 3.317, 10.846], [4.875, 9.067, 13.056], [10.188, 5.199, 8.576], [9.614, 4.097, 7.538], [3.253, 0.58, 13.162], [8.946, 6.193, 8.861], [3.477, 3.138, 6.502], [0.262, 6.219, 12.583], [4.702, 2.614, 8.583], [4.118, 1.914, 13.602], [8.151, 8.681, 12.037], [4.694, 2.367, 10.164], [4.295, 1.884, 7.199], [6.68, 4.401, 11.72], [2.595, 9.152, 6.154], [4.532, 5.652, 7.514], [8.241, 4.316, 5.205], [0.747, 9.041, 8.072], [2.325, 5.118, 11.639], [2.823, 9.819, 16.585], [9.311, 0.959, 10.743], [6.082, 8.781, 16.425], [8.18, 1.117, 6.167], [0.695, 7.567, 5.795], [9.844, 1.242, 8.176], [0.072, 10.287, 5.973], [0.232, 5.026, 5.324], [1.55, 9.924, 10.439], [2.716, 5.594, 5.738], [6.854, 4.629, 6.02], [5.634, 1.477, 6.387], [7.288, 1.22, 8.578], [10.281, 7.727, 14.832], [9.772, 1.103, 6.525], [0.108, 1.652, 14.364], [5.046, 8.304, 6.966], [3.22, 8.6, 8.696], [2.745, 4.969, 16.019], [7.684, 6.678, 9.754], [6.85, 6.189, 6.53], [1.714, 8.699, 9.383], [0.929, 5.877, 7.753], [10.278, 2.436, 5.726], [3.433, 9.561, 13.696], [7.044, 1.832, 7.082], [5.331, 4.808, 16.441], [2.994, 3.028, 21.782], [2.749, 2.804, 16.234], [1.746, 6.52, 23.368], [5.849, 4.774, 23.792], [10.031, 1.034, 15.756], [5.472, 8.219, 18.248], [0.599, 4.771, 23.795], [1.746, 3.022, 23.368], [3.858, 9.674, 17.875], [8.244, 3.022, 21.783], [9.529, 1.344, 20.12], [9.099, 4.848, 20.164], [9.658, 8.27, 22.264], [6.996, 3.023, 23.369], [4.305, 8.198, 20.045], [4.953, 2.947, 19.402], [0.602, 8.271, 23.789], [4.408, 8.274, 22.264], [5.523, 10.024, 21.979], [4.176, 4.76, 20.086], [7.181, 5.094, 17.028], [1.334, 2.625, 14.716], [0.601, 1.273, 23.791], [8.243, 6.525, 21.782], [6.514, 6.483, 18.484], [1.242, 3.052, 17.619], [5.995, 7.862, 14.74], [3.042, 4.776, 23.741], [8.157, 6.673, 19.675], [0.272, 6.519, 21.979], [9.34, 3.041, 17.952], [1.868, 8.206, 19.744], [1.288, 5.922, 18.59], [8.151, 10.299, 19.658], [9.422, 8.204, 20.064], [0.274, 3.023, 21.978], [2.992, 10.022, 21.781], [9.341, 2.212, 13.499], [9.659, 4.77, 22.265], [4.164, 1.179, 20.147], [6.931, 1.401, 19.556], [0.118, 1.28, 17.659], [7.62, 7.752, 13.277], [8.293, 1.276, 23.74], [1.745, 10.021, 23.366], [2.948, 10.005, 19.712], [1.272, 0.058, 18.861], [1.741, 8.624, 16.578], [9.659, 1.273, 22.265], [5.85, 1.272, 23.794], [6.994, 6.523, 23.367], [8.312, 2.975, 19.664], [3.043, 8.273, 23.739], [2.942, 6.477, 19.611], [3.042, 1.274, 23.734], [9.012, 6.1, 17.883], [8.29, 4.774, 23.737], [4.408, 4.774, 22.265], [9.305, 10.157, 18.034], [8.294, 8.273, 23.741], [8.242, 10.024, 21.783], [0.099, 4.738, 17.492], [5.522, 3.023, 21.98], [2.993, 6.523, 21.782], [5.851, 8.275, 23.791], [6.954, 8.714, 19.456], [0.27, 10.022, 21.979], [9.763, 9.028, 12.23], [4.41, 1.273, 22.263], [6.996, 10.023, 23.37], [5.522, 6.525, 21.977], [0.321, 8.402, 18.276], [4.339, 2.214, 15.151], [6.721, 3.85, 18.717], [0.199, 0.013, 11.432], [8.196, 3.966, 12.326], [3.949, 6.701, 17.752], [7.332, 10.045, 12.03], [9.563, 2.902, 11.596], [5.652, 1.535, 13.134], [0.56, 0.346, 13.367], [7.236, 2.891, 14.105], [2.125, 0.792, 16.566], [8.131, 4.144, 15.562], [5.631, 0.041, 11.981], [3.987, 2.788, 17.824], [1.669, 6.494, 14.575], [8.919, 5.98, 14.215], [0.129, 5.327, 15.619], [0.306, 9.06, 13.805], [7.224, 6.564, 15.536]]}, "structure_after_r2SCAN": {"cell_angstrom": [10.5, 10.5, 29.0], "elements": "Si O Si O Si O Si Si O O O Si O Si O O O Si O O O O Si O Si O O O O Si O O O O O O Si Si Si Si Si O O O O O Si O O O O O O O O O Si O O O Si Si O O O Si O Si O O Si Si O O Hf Hf O O Hf O Hf O O O O Hf Hf O Hf O Hf O O Hf O O O O O Hf O Hf O O O O Hf O O O O Hf O O Hf O O Hf Hf O O Hf O Hf Hf O Hf O O O Hf O O O Hf O O O O O O Hf Hf O Y O O Ga O O O Ga O O Y O O Ga O Y Y O Ga O", "tags": "01010000111111011111110110011001001011101000011110000010000101001101001012122112212112211222111221112121111122121111221112221212122122122212122211111111111111111111", "positions_angstrom": [[3.743, 9.258, 7.303], [3.283, 2.823, 10.544], [0.996, 9.025, 6.461], [4.968, 0.751, 10.482], [5.669, 6.847, 7.469], [3.729, 0.395, 7.516], [1.188, 6.043, 6.142], [9.689, 3.949, 5.91], [8.101, 8.005, 10.547], [2.05, 8.45, 13.343], [7.063, 5.666, 10.817], [8.745, 1.601, 9.306], [1.411, 7.287, 10.244], [1.038, 5.949, 11.116], [6.398, 7.084, 8.894], [4.125, 6.667, 14.938], [3.284, 3.092, 13.039], [3.963, 5.587, 16.172], [0.284, 4.928, 10.067], [8.786, 3.1, 9.887], [3.636, 9.514, 15.124], [0.912, 2.753, 11.711], [3.985, 4.706, 6.263], [6.095, 4.481, 13.144], [2.381, 3.426, 11.718], [5.349, 4.508, 5.338], [6.988, 3.467, 7.171], [5.971, 3.234, 10.815], [4.796, 8.939, 12.935], [10.188, 5.199, 8.576], [9.614, 4.097, 7.538], [3.191, 0.454, 12.995], [8.946, 6.193, 8.861], [3.477, 3.138, 6.502], [0.236, 6.149, 12.524], [4.702, 2.614, 8.583], [4.023, 1.759, 13.572], [8.1, 8.64, 12.021], [4.775, 2.32, 10.156], [4.295, 1.884, 7.199], [6.75, 4.37, 11.68], [2.595, 9.152, 6.154], [4.532, 5.652, 7.514], [8.241, 4.316, 5.205], [0.747, 9.041, 8.072], [2.335, 5.073, 11.639], [2.657, 9.656, 16.412], [9.298, 0.883, 10.699], [5.935, 8.586, 16.293], [8.18, 1.117, 6.167], [0.695, 7.567, 5.795], [9.844, 1.242, 8.176], [0.072, 10.287, 5.973], [0.232, 5.026, 5.324], [1.541, 9.868, 10.444], [2.716, 5.594, 5.738], [6.854, 4.629, 6.02], [5.634, 1.477, 6.387], [7.288, 1.22, 8.578], [10.146, 7.611, 14.759], [9.772, 1.103, 6.525], [-0.029, 1.501, 14.254], [5.046, 8.304, 6.966], [3.22, 8.6, 8.696], [2.611, 4.773, 15.818], [7.683, 6.681, 9.74], [6.85, 6.189, 6.53], [1.714, 8.667, 9.375], [0.929, 5.877, 7.753], [10.278, 2.436, 5.726], [3.336, 9.43, 13.54], [7.044, 1.832, 7.082], [5.186, 4.578, 16.233], [2.723, 2.81, 21.597], [2.558, 2.639, 16.097], [1.474, 6.301, 23.184], [5.578, 4.556, 23.608], [9.823, 0.862, 15.599], [5.252, 8.012, 18.08], [0.328, 4.552, 23.61], [1.475, 2.804, 23.184], [3.67, 9.486, 17.71], [7.972, 2.803, 21.598], [9.293, 1.118, 19.944], [8.871, 4.63, 19.979], [9.386, 8.052, 22.08], [6.724, 2.804, 23.184], [4.065, 7.982, 19.87], [4.738, 2.735, 19.262], [0.33, 8.052, 23.604], [4.137, 8.056, 22.079], [5.252, 9.805, 21.794], [3.957, 4.558, 19.929], [7.002, 4.904, 16.87], [1.119, 2.538, 14.621], [0.33, 1.054, 23.607], [7.972, 6.307, 21.597], [6.318, 6.285, 18.298], [1.03, 2.844, 17.466], [5.881, 7.692, 14.601], [2.771, 4.557, 23.556], [7.943, 6.481, 19.496], [0.0, 6.3, 21.794], [9.125, 2.802, 17.79], [1.636, 7.974, 19.492], [1.103, 5.662, 18.385], [7.933, 10.08, 19.46], [9.196, 8.014, 19.875], [0.002, 2.804, 21.793], [2.721, 9.803, 21.596], [9.252, 2.043, 13.32], [9.387, 4.552, 22.081], [3.922, 0.956, 19.966], [6.711, 1.169, 19.339], [-0.088, 1.077, 17.512], [7.544, 7.65, 13.196], [8.022, 1.057, 23.555], [1.473, 9.802, 23.181], [2.717, 9.774, 19.53], [1.056, -0.157, 18.686], [1.595, 8.439, 16.392], [9.387, 1.054, 22.08], [5.579, 1.054, 23.609], [6.723, 6.305, 23.183], [8.081, 2.762, 19.477], [2.772, 8.054, 23.554], [2.72, 6.249, 19.415], [2.771, 1.056, 23.549], [8.829, 5.923, 17.725], [8.018, 4.555, 23.552], [4.137, 4.555, 22.08], [9.088, 9.935, 17.836], [8.022, 8.055, 23.556], [7.971, 9.806, 21.598], [-0.127, 4.514, 17.31], [5.251, 2.804, 21.795], [2.722, 6.304, 21.597], [5.58, 8.057, 23.606], [6.721, 8.505, 19.295], [-0.002, 9.803, 21.794], [9.712, 8.944, 12.2], [4.139, 1.054, 22.078], [6.725, 9.804, 23.185], [5.251, 6.306, 21.792], [0.084, 8.169, 18.026], [4.153, 1.898, 15.148], [6.499, 3.64, 18.549], [0.151, -0.084, 11.4], [8.281, 4.017, 12.319], [3.778, 6.471, 17.571], [7.311, 10.02, 12.102], [9.595, 2.886, 11.55], [5.566, 1.447, 13.107], [0.531, 0.232, 13.306], [7.224, 2.747, 13.988], [1.921, 0.608, 16.401], [8.085, 3.965, 15.485], [5.592, -0.049, 11.949], [3.752, 2.671, 17.706], [1.557, 6.392, 14.484], [8.822, 5.846, 14.091], [0.009, 5.2, 15.485], [0.23, 8.953, 13.776], [7.074, 6.366, 15.398]]}, "run_times": ["melt and quench of 2 cells with the learned potential PET-MAD, 64 runs (164 atoms): 1,965 to 5,488 s each on 4 vCPUs (AMD EPYC, Intel Xeon).", "r²SCAN relaxation, 127 runs (164 atoms): 103 to 983 s each on 16 vCPUs (AMD EPYC, Intel Xeon).", "HSE06 single point, 4 runs (164 atoms): 441 to 606 s each on 16 vCPUs (AMD EPYC)."]}